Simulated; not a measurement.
{"formula": "RbAuBi2", "space_group": "P2/m", "property": "band gap", "method": {"name": "HSE06, without phonons or spin–orbit coupling, but for the values that name the coupling", "program": "dft", "known_error": "In our tests HSE06 closed several narrow gaps, of up to 0.3 eV, and an optical one of 0.75 eV. A zero can also be false where the real crystal has a lower symmetry."}, "values": {"band_gap_eV": 0.0, "band_gap_with_spin_orbit_eV": 0.0}, "structure": {"cell": {"a": 5.189, "b": 4.396, "c": 6.472, "beta": 110.47}, "sites": [["Rb", "1a", 0, 0, 0], ["Au", "1g", 0.5, 0, 0.5], ["Bi", "2n", 0.2937, 0.5, 0.6645]], "relaxed_in": "r²SCAN+rVV10", "starting_structure": "a calculated one from the Alexandria database"}, "ground_state": {"method": "r²SCAN+rVV10", "program": "dft", "energy_above_hull_meV_per_atom": 21, "band_gap_eV": 0.0, "band_gap_with_spin_orbit_eV": 0.0, "magnetic_order": "none"}, "notes_on_the_results": {"notes": ["When HSE06 is made self-consistent with spin–orbit coupling, there is still no gap."]}, "run_times": {"this_property": ["HSE06 single point with band energies (4 atoms, 120 k-points, bands at 6 k-points): 14 s on 16 vCPUs (Intel Xeon 6975P-C).", "r²SCAN+SOC single point with band energies (4 atoms, 200 k-points, with a search for the band edges over many further k-points): 17 s on 16 vCPUs (Intel Xeon).", "HSE06+SOC single point with band energies (4 atoms, 120 k-points, bands at 4 k-points): 1.7 min on 16 vCPUs (Intel Xeon).", "r²SCAN single point (4 atoms, 72 k-points): 13 s on 4 vCPUs (Intel Xeon).", "r²SCAN single point (4 atoms, 1,540 k-points): 12 s on 16 vCPUs (Intel Xeon).", "r²SCAN single point with band energies (4 atoms, 336 k-points, bands at 420 k-points): 10 s on 16 vCPUs (Intel Xeon).", "Together these used 42 vCPU-minutes."]}}